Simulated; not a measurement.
{"formula": "Na2LiCrH6", "space_group": "Fm-3m", "property": "magnetocrystalline anisotropy and orbital moments", "method": {"name": "r²SCAN with spin–orbit coupling, in the projected form, by second variation", "program": "dft", "known_error": "On insulators with first-row d³ or high-spin d⁵ ions in our tests, it missed the measured anisotropy by up to 0.35 meV per magnetic atom. On eight of those in the DFT code, second variation missed by up to 0.13 meV, which was half of that crystal's measured value, and gave the wrong sign for one with a tiny anisotropy. r²SCAN has no unique form for spins that can tilt. On 60 random magnets with small cells, in the DFT code but with older PAW data and coarser k-meshes, the spin–orbit part in its multicollinear form, which we trust less, differed from the projected form's by a median of 21%, and had the other sign for 6. In the projected form, second variation came within 10% of self-consistent runs for 56 of the 58 of those that had both."}, "notes": ["The anisotropy is for 0 K, and includes the dipolar energy. We haven't tested the orbital moments against measurements.", "The remaining notes are on the crystal's structure and ground state.", "r²SCAN can choose the wrong magnetic order, or give one to a crystal that really has none."], "caution": "The crystal's structure or ground state is in some doubt; see the notes after the results.", "values": {"anisotropy_constant_MJ_per_m3": 0.0084, "anisotropy_energy_meV_per_magnetic_atom": 0.0051, "easy_axis": "c", "direction_is_clear_of_the_known_error": false, "orbital_moments_μB": {"spins along c": {"Cr": -0.013}, "spins along a": {"Cr": -0.013}}}, "structure": {"cell": {"a": 7.31}, "sites": [["Na", "8c", 0.25, 0.25, 0.25], ["Li", "4a", 0, 0, 0], ["Cr", "4b", 0.5, 0.5, 0.5], ["H", "24e", 0.265, 0, 0]], "relaxed_in": "r²SCAN", "starting_structure": "a calculated one from the Alexandria database"}, "ground_state": {"method": "r²SCAN", "program": "dft", "energy_above_hull_meV_per_atom": 0, "magnetic_order": "antiferromagnetic"}, "notes_on_the_results": {"notes": ["In the calculated order, spins are opposed in 2/3 of the Cr–Cr pairs at 5.17 Å and in 1/3 at 7.31 Å. The real crystal's pattern can be another.", "Spin–orbit coupling is added to the collinear state by second variation. In r²SCAN the spin moments within atomic spheres are Cr ±2.08 μB. Without spin–orbit coupling, and on a rough k-mesh, the gap is about 3.5 eV.", "The easy axis comes out as c. Spins at right angles to it, along a, cost 0.0051 meV per magnetic atom more, so K = 0.0084 MJ/m³. K is less than semilocal functionals usually miss by in an insulator, so which direction is easier isn't settled. The order has less symmetry than the crystal, and this is for the domain whose spins are reversed by the shortest step along c and kept by that along a.", "In meV per magnetic atom, the energy along a less that along c is made of −0.0009 from spin–orbit coupling in second variation and +0.0060 from the dipolar fields between the atoms (without a sample's shape). Half the change in each element's spin–orbit energy is Na +0.0000, Li +0.0000, Cr −0.0009, H +0.0000. That splits what two elements cause together equally between them, and would add up to the first part if second order were exact.", "Orbital moments are means over a site's atoms, projected on orthogonalised (Löwdin) atomic orbitals, in second variation, and positive where parallel to the atom's spin.", "The dipolar part is summed over the spin density of the run without spin–orbit coupling. It leaves out each atom's field on itself, taking an atom to be all the points that lie nearest to it.", "In its projected form, r²SCAN sees the spin density only along the direction that is being tested, so a tilt of the spins away from that direction has no exchange field.", "The finest k-mesh has 256 points, with a smearing of 0.05 eV. The directions are compared by their free energies at that smearing. The PAW data and the cutoff, of 561 eV, are the defaults of the DFT code.", "The remaining notes are on the crystal's structure and ground state.", "Without a U, the gap in r²SCAN of a compound with moments on an open d shell can be several times too narrow."]}, "run_times": {"this_property": ["r²SCAN single point (40 atoms, 32 k-points, spin-polarised): 27 s on 4 vCPUs (Intel Xeon).", "NumPy and SciPy, dipolar sum over the spin density: 38 s on 4 vCPUs (Intel Xeon).", "r²SCAN single point with force-theorem magnetic anisotropy, continued from the converged state, 2 runs (40 atoms, 32 k-points, spin-polarised): 2.4 min and 4.9 min (256-point k-mesh for the non-self-consistent bands) on 4 vCPUs (Intel Xeon).", "Together these used 34 vCPU-minutes."]}}